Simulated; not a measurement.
{"formula": "Ag2W2O7", "space_group": "P-1", "property": "dielectric response", "method": {"name": "r²SCAN perturbation theory, at 0 K", "program": "dft"}, "notes": ["The indices and the reflectance, at normal incidence, hold well below the gap and above the vibrations, and the polarisability is by Clausius and Mossotti's relation. A single permittivity is a mean over directions, and the single index and the reflectance follow from the mean electronic permittivity. The principal indices are listed lowest first, and the birefringence is their spread.", "Tensors have x along a and y in the plane of a and b, and a Born tensor is that of the atom at its site's listed position, with a row for each direction of the field. An element's sites are numbered in the structure's order.", "The listed frequencies are harmonic, at Γ and transverse, with each degenerate set given once. Stability away from Γ wasn't calculated.", "The values leave out spin–orbit coupling.", "The remaining notes are on the crystal's structure and ground state.", "r²SCAN puts Cu's and Ag's filled d levels too high, so such a compound's gap is typically 0.8 to 1.5 eV too narrow, and can close."], "caution": "Some of these results are doubtful; see the notes after them.", "values": {"static_permittivity": 14.1, "electronic_permittivity": 5.01, "ionic_permittivity": 9.09, "refractive_index": 2.24, "principal_refractive_indices": [2.133, 2.251, 2.326], "birefringence": 0.194, "reflectance_below_the_gap": 0.146, "electronic_polarisability_Å3_per_formula_unit": 20.5, "static_permittivity_tensor": [[20.6, -2.2, -1.2], [-2.2, 11.0, -0.3], [-1.2, -0.3, 10.6]], "electronic_permittivity_tensor": [[5.11, 0.2, 0.14], [0.2, 4.62, 0.08], [0.14, 0.08, 5.3]], "born_charges_e": [{"site": "Ag1", "mean": 1.38, "tensor": [[1.19, 0.11, 0.11], [0.07, 1.5, 0.16], [0.14, 0.18, 1.44]]}, {"site": "Ag2", "mean": 1.44, "tensor": [[1.3, 0.16, 0.21], [0.32, 1.44, 0.05], [0.08, 0.31, 1.58]]}, {"site": "W1", "mean": 6.09, "tensor": [[7.72, -0.02, 0.4], [0.38, 5.13, 0.49], [0.06, -0.64, 5.41]]}, {"site": "W2", "mean": 5.96, "tensor": [[7.17, 0.07, -0.13], [-0.01, 4.57, -0.34], [0.45, -0.63, 6.15]]}, {"site": "O1", "mean": -2.31, "tensor": [[-3.67, -0.16, 0.73], [-0.43, -1.0, -0.42], [0.48, -0.31, -2.26]]}, {"site": "O2", "mean": -2.33, "tensor": [[-3.02, 0.44, 0.39], [0.28, -1.62, -0.02], [-0.07, 0.28, -2.35]]}, {"site": "O3", "mean": -1.7, "tensor": [[-0.96, 0.02, -0.09], [-0.12, -3.35, 0.36], [-0.05, 0.67, -0.79]]}, {"site": "O4", "mean": -1.51, "tensor": [[-0.79, -0.22, 0.11], [-0.18, -2.93, 0.38], [0.08, 0.64, -0.81]]}, {"site": "O5", "mean": -2.25, "tensor": [[-1.46, -0.22, 0.55], [-0.14, -1.73, 0.62], [0.49, 0.62, -3.57]]}, {"site": "O6", "mean": -1.86, "tensor": [[-1.56, 0.23, 0.3], [0.18, -1.19, -1.04], [0.47, -0.97, -2.84]]}, {"site": "O7", "mean": -2.91, "tensor": [[-5.92, -0.41, -2.57], [-0.35, -0.83, -0.25], [-2.12, -0.14, -1.97]]}], "infrared_active_frequencies_cm-1": [47, 62, 85, 90, 105, 124, 137, 147, 171, 174, 210, 232, 242, 263, 279, 312, 338, 343, 354, 361, 399, 465, 512, 543, 642, 722, 820, 852, 941, 972], "permittivity_that_each_adds": [2.17, 0.04, 0.84, 0.06, 0.09, 0.08, 0.02, 0.25, 0.05, 0.05, 0.72, 0.1, 0.34, 0.5, 0.06, 0.74, 0.44, 0.09, 0.22, 0.07, 0.08, 0.3, 0.41, 0.55, 0.03, 0.44, 0.13, 0.08, 0.09, 0.05], "other_optical_frequencies_cm-1": [39, 54, 63, 69, 85, 87, 104, 112, 119, 131, 161, 170, 189, 211, 224, 242, 253, 308, 310, 335, 353, 374, 384, 431, 478, 513, 537, 651, 691, 828, 843, 941, 981], "highest_polar_longitudinal_frequency_cm-1": 1003}, "structure": {"cell": {"a": 6.014, "b": 7.084, "c": 7.605, "alpha": 72.55, "beta": 85.53, "gamma": 76.52}, "sites": [["Ag", "2i", 0.2212, 0.2132, 0.2452], ["Ag", "2i", 0.2237, 0.835, 0.539], ["W", "2i", 0.2321, 0.2465, 0.7239], ["W", "2i", 0.2254, 0.7906, 0.046], ["O", "2i", 0.0733, 0.7865, 0.2954], ["O", "2i", 0.1075, 0.1426, 1.0018], ["O", "2i", 0.1654, 0.5052, 0.6983], ["O", "2i", 0.2771, 0.5361, 0.0686], ["O", "2i", 0.2987, 0.9016, 0.8046], ["O", "2i", 0.3424, 0.2271, 0.5051], ["O", "2i", 0.482, 0.816, 0.1536]], "relaxed_in": "r²SCAN", "starting_structure": "a measured one from the Crystallography Open Database"}, "ground_state": {"method": "r²SCAN", "program": "dft", "energy_above_hull_meV_per_atom": 0, "magnetic_order": "none"}, "notes_on_the_results": {"notes": ["The k-mesh may be coarse for the vibrations. It wasn't refined further, since a small error in their forces would change the static permittivity by under 4%.", "Of the 9.09 that the ions add to the mean permittivity, 2.17 comes from the vibration at 47 cm⁻¹ (kinetic energy 70% Ag and 22% W), 0.84 from that at 85 cm⁻¹ (69% Ag and 22% W) and 0.74 from that at 312 cm⁻¹ (92% O). The polar vibrations' mean frequency, weighted by what each adds and taken over inverse squares, is 87 cm⁻¹.", "The lowest optical vibration's kinetic energy is 93% Ag, and the highest one's 94% O.", "The structure's symmetry forbids piezoelectricity.", "The remaining notes are on the crystal's structure and ground state.", "The crystal's relaxation moved far from the starting structure."], "on_the_method": {"known_error": "In our tests against measurements, in r²SCAN, electronic permittivities over 5, in transition metals' compounds, were typically 16% too high (12 crystals), and static ones under 20 in those compounds were 13% off (10, mostly measured at room temperature)."}}, "run_times": {"this_property": ["r²SCAN DFPT Γ-point phonons, permittivity and Born charges with their ground state (22 atoms, 60 k-points, further k-points of its own for the field's response): 10 s on one H100 GPU."]}}